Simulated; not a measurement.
{"formula": "TlBaNpS4", "space_group": "I4mm", "property": "effective masses", "method": {"name": "r²SCAN+rVV10 without spin–orbit coupling or phonons, as the bare bands' conductivity masses, averaged over each edge's carriers at 300 K", "program": "The DFT code and BoltzTraP2 26.3.1"}, "notes": ["A carrier's mass is the harmonic mean over directions.", "The distance to the next band is the least at one k-point, among the states within 0.1 eV of the edge.", "The masses are averaged over magnetic domains.", "The moments are held in their order, which a real crystal may have lost at 300 K. Another order, even of nearly the same energy, can halve or double a heavy mass.", "In reality an actinide's 5f bands are much changed by spin–orbit coupling and by correlation, which are left out, so the figures for any edge that is made of them are only a rough guide.", "The remaining notes are on the crystal's structure and ground state.", "A partly filled 5f shell has several states in r²SCAN, and a calculation can end in one that is up to 0.1 eV per atom above the lowest, with another gap and another ranking of the magnetic orders.", "The ground state's moments on neptunium are the spins alone, without the orbital moments that spin–orbit coupling brings. The real moments on neptunium, and their order, may be quite different, or they may vanish.", "r²SCAN puts the filled 5f levels of neptunium too high and the empty ones too low, so the real gap may be much wider than r²SCAN's.", "The ground state's two gaps alone don't show whether spin–orbit coupling has inverted the bands.", "With spin–orbit coupling a gap in r²SCAN+rVV10 is usually too narrow, unless the bands are inverted, so it needn't be nearer the real one than the gap without.", "r²SCAN+rVV10 can choose the wrong magnetic order, or give one to a crystal that really has none."], "caution": "Some of these results are doubtful; see the notes after them.", "values": {"electron_mass_mₑ": 4.8, "electron_masses_by_direction_mₑ": {"in the ab plane": 3.5, "along c": 18}, "electron_density_of_states_mass_mₑ": 7.6, "effective_density_of_conduction_states_at_300_K_per_cm3": 5.3e+20, "distance_to_the_next_conduction_band_of_its_spin_eV": 0.06, "hole_mass_mₑ": 4.3, "hole_masses_by_direction_mₑ": {"in the ab plane": 3.1, "along c": 19}, "hole_density_of_states_mass_mₑ": 4.8, "effective_density_of_valence_states_at_300_K_per_cm3": 2.6e+20, "distance_to_the_next_valence_band_of_its_spin_eV": 0.39}, "structure": {"cell": {"a": 5.187, "c": 15.464}, "sites": [["Tl", "2a", 0, 0, 0], ["Ba", "2a", 0, 0, 0.2785], ["Np", "2a", 0, 0, 0.639], ["S", "2a", 0, 0, 0.4782], ["S", "2a", 0, 0, 0.8037], ["S", "4b", 0, 0.5, 0.1473]], "relaxed_in": "r²SCAN+rVV10", "starting_structure": "a calculated one from the Alexandria database"}, "ground_state": {"method": "r²SCAN+rVV10", "program": "dft", "energy_above_hull_meV_per_atom": 151, "magnetic_order": "antiferromagnetic", "kind_of_order_is_decided_in_this_method": false}, "notes_on_the_results": {"notes": ["Spin–orbit coupling, which is left out, takes much of r²SCAN+rVV10's gap, so the real masses may be far from these, and even several times lighter.", "The gap of these bands, 0.73 eV, is well under HSE06's, 1.48, so their edges may be other states than the real ones, or have other shapes.", "The magnetic cell is twice as large as the crystal's primitive cell. That folds the bands, so the next band can be the same one, brought from another wavevector.", "The remaining notes are on the crystal's structure and ground state.", "The magnetic order is undecided, since the states that were compared may fill their orbitals differently.", "In its magnetic order, a distortion strains the crystal by up to 0.5% and shifts atoms by up to 0.03 Å, which is averaged out in the structure that is given."], "on_the_method": {"known_error": "We have no test on magnets or on bands as narrow as its electrons' and holes', whose masses depend strongly on the functional, and whose real carriers often hop as small polarons."}}, "run_times": {"this_property": ["r²SCAN+rVV10 single point with band energies, 5 runs (14 atoms, 108 k-points, spin-polarised): from 2.3 min (bands at 40 k-points) to 7.5 min (bands at 320 k-points) on 16 vCPUs (Intel Xeon), summing to 21 min.", "BoltzTraP2, band interpolation and Boltzmann transport (14 atoms, 14 bands, 232 irreducible k-points): 5 s on 4 vCPUs (Intel Xeon).", "Together these used 5.6 vCPU-hours."]}}